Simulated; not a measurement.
{"material": "amorphous SiO₂/largely crystalline HfO₂ with an oxide layer of 50% P and 50% Yb, at 3.6×10¹⁴ cations/cm²", "family": "thinner and thicker dipole layers between amorphous silica and largely crystalline hafnia", "design": {"dopant": "P", "codopant": "Yb", "share": 50, "cations": 4}, "added_cations_1e14_per_cm2": {"P": 1.81, "Yb": 1.81}, "method": "Learned potentials made this structure. NEP89 quenched the two films, and PET-MAD relaxed them, and then, with every mass set to 25 u, melted the middle of the stack at 5000 K, held it at 3200 K for 4.5 ps, cooled it to 1400 K in 9 ps and then to 100 K, and relaxed it. r²SCAN in VASP at 420 eV (PAW, Γ point, dipole correction) then relaxed it for up to 12 steps, towards 0.12 eV/Å. Atoms tagged 0 stayed where the potentials put them, and those tagged 2 moved as one body. A threshold shift is the vacuum step of a blank, which is the same stack with a layer of HfO₂, less this stack's. The learned potential is poor for open 4f shells, so it melted Lu in place of Yb, and only the DFT relaxation tells the two apart. There Yb is trivalent, with its 4f electrons held in the core, so their levels are left out of the gap. In trials with P alone, at eight cations a cell, no chain of bonds joined the silica to the hafnia in 3 of 16 cells. The shift of such a cell is that of two separate faces with the oxide between them, and not of a bonded gate stack. Our DFT code has no PAW file of Eu, Gd or Yb with 4f in the core, so VASP calculated these cells. The undoped ones are our DFT code's. The blank's layer has as many cations as this one. What HSE06 adds to the blank is taken from a blank with eight. No cell was tested for whether bonds still join the silica to the hafnia.", "check_against_measurements": "At this dose the method failed its check. With La, Al and Y, mean shifts from the blank were 0.165 V off, where predicting no shift gives 0.166, though the three came out in the measured order. From the stack with no layer, which wasn't the check's zero, they were 0.05 V off. The measured values were interpolated or scaled from other doses, and the other elements and quantities are unchecked at this one. No measured shift was compared for P. No measured shift was compared for Yb.", "limits": "There is no silicon channel, gate metal or fixed charge, and the layer was put at the interface by hand. The potentials have no explicit long-range electrostatics. PET-MAD's energies favour large dipoles more than r²SCAN's do, so it probably exaggerates differences between layers. The slab's free faces can set its gap. The melt's height is fixed by an assumed volume for each oxide, which the added thickness mostly repeats.", "note": "This is one small glass. Its step scatters from glass to glass by 0.6 to 1.2 V, depending on the layer, so only the mean of many is a prediction. A state's shares are of its weight inside VASP's PAW spheres, and another division would give other shares.", "zero_of_the_shifts": "The blank only adds HfO₂ to HfO₂, which should shift nothing, yet its vacuum step lies 0.21 ± 0.05 V from that of the stack with no layer, for an unknown cause. So the zero of these shifts is unsure by about that much, and those from the blank were mostly more negative than the measured ones. This layer's mean shift is negative from the blank and positive from the stack with no layer, so the calculation doesn't show which way it moves a threshold.", "threshold_shift_of_all_cells_V": {"mean": -0.205, "standard_error": 0.078, "cells": 126, "mean_from_the_stack_with_no_layer": 0.014}, "r2SCAN": {"vacuum_step_hafnia_less_silica_eV": -1.465, "slab_gap_eV": 4.186, "highest_filled_state_shares": {"O": 0.95, "Si": 0.0, "Hf": 0.05, "P": 0.0, "Yb": 0.0}, "lowest_empty_state_shares": {"O": 0.12, "Si": 0.0, "Hf": 0.87, "P": 0.0, "Yb": 0.0}, "threshold_shift_V": -0.781, "largest_force_left_eV_per_angstrom": 0.118, "dopants": {"P": {"effective_coordination_number": 3.93, "oxygen_bond_angstrom": 1.535, "share_of_its_oxygens_on_Si": 0.25, "share_of_its_oxygens_on_Hf": 0.62}, "Yb": {"effective_coordination_number": 4.28, "oxygen_bond_angstrom": 2.141, "share_of_its_oxygens_on_Si": 0.44, "share_of_its_oxygens_on_Hf": 0.44}}, "Si_O_Si_bridges": 42, "oxygens_on_one_Si": 12, "O_O_bonds": 0}, "structure_from_the_learned_potentials": {"cell_angstrom": [10.5, 10.5, 28.0], "elements": "O O O O Si Si O Si Si Si Si O O Si O O O O Si O O O Si O O O Si Si O Si Si Si Si O O O O Si O O O Si O Si O O O O Si O O O O O O Si Si O Si O O O O O Si O O O O Si O O Hf O O O O O O O O O O O O O O Hf O Hf O Hf O O Hf O O O O O Hf Hf O Hf O O O O O Hf O Hf Hf Hf O Hf O Hf O Hf O O O O O O Hf Hf Hf O Hf O O O Hf Hf Hf O O O O Hf Hf O O O O P Yb O O Yb O P O O", "tags": "111001101011111101001001001001000101011101111011100000110100111010100101112111121122211222112212121121212222222112221212121211122212112121121112111111111111", "positions_angstrom": [[1.334, 3.224, 10.499], [10.376, 6.199, 13.264], [1.168, 4.14, 12.914], [1.158, 9.436, 7.19], [10.282, 9.322, 7.996], [7.038, 10.062, 14.224], [7.027, 1.686, 11.631], [3.871, 9.848, 6.504], [0.886, 2.769, 12.006], [7.702, 5.45, 6.456], [3.858, 0.216, 9.424], [4.154, 7.323, 10.888], [1.109, 5.816, 10.828], [8.834, 7.984, 15.543], [0.603, 2.601, 17.991], [9.773, 2.488, 12.116], [6.388, 6.367, 6.256], [0.427, 9.895, 11.925], [8.786, 3.986, 8.849], [4.925, 8.612, 6.334], [10.228, 4.65, 8.993], [4.45, 1.598, 8.826], [5.206, 7.167, 7.017], [6.389, 9.887, 12.69], [5.641, 7.363, 8.582], [8.546, 9.056, 5.416], [3.54, 7.774, 12.345], [4.771, 2.083, 7.312], [7.656, 3.997, 5.721], [1.145, 4.648, 9.707], [1.164, 9.407, 5.578], [3.706, 4.853, 7.912], [9.131, 0.048, 5.819], [4.68, 5.071, 9.232], [3.899, 6.18, 6.977], [8.266, 3.33, 10.208], [9.299, 10.493, 7.449], [8.535, 2.017, 11.125], [4.738, 1.517, 12.759], [4.67, 7.8, 13.527], [9.624, 7.906, 7.536], [9.69, 9.689, 10.887], [2.906, 9.298, 12.339], [4.752, 2.633, 13.962], [5.055, 10.442, 10.562], [0.422, 7.996, 5.17], [2.479, 0.281, 10.265], [6.534, 6.325, 10.79], [5.25, 6.474, 9.895], [3.931, 3.467, 7.081], [6.352, 2.299, 7.18], [4.395, 0.877, 6.269], [0.125, 0.099, 5.113], [2.744, 9.601, 5.319], [5.854, 9.998, 18.689], [1.92, 10.469, 11.762], [9.46, 7.758, 5.9], [2.453, 6.659, 12.84], [7.792, 2.586, 6.527], [8.871, 6.288, 5.68], [8.055, 0.755, 14.258], [9.058, 0.648, 10.466], [5.738, 9.982, 15.189], [8.246, 1.367, 5.537], [5.783, 0.673, 11.831], [8.867, 2.793, 7.738], [1.771, 1.475, 12.448], [2.251, 5.004, 8.611], [7.91, 5.144, 8.061], [1.174, 5.77, 12.429], [3.472, 9.816, 8.092], [10.495, 9.249, 9.556], [1.981, 3.16, 15.896], [8.448, 7.998, 17.127], [1.516, 9.49, 22.885], [4.088, 9.76, 16.953], [2.199, 8.732, 15.371], [3.002, 1.599, 16.811], [5.831, 5.296, 18.352], [6.758, 5.992, 22.887], [2.838, 9.652, 19.209], [7.052, 5.998, 13.457], [1.83, 7.74, 21.068], [9.573, 9.495, 22.835], [9.57, 5.999, 22.842], [5.574, 2.139, 15.252], [8.713, 4.229, 16.978], [5.611, 0.742, 22.456], [4.36, 4.25, 20.875], [8.202, 5.996, 21.366], [5.935, 7.488, 16.529], [4.402, 8.604, 18.613], [4.36, 0.743, 20.87], [7.086, 4.244, 21.072], [7.156, 5.986, 17.158], [7.085, 0.744, 21.071], [3.136, 4.305, 17.16], [4.316, 6.002, 22.833], [8.31, 6.132, 19.065], [7.812, 8.603, 14.43], [5.614, 4.244, 22.459], [1.964, 1.054, 18.411], [7.084, 7.744, 21.074], [4.42, 3.991, 18.754], [1.833, 0.742, 21.068], [9.612, 0.744, 20.881], [9.572, 2.494, 22.836], [6.759, 9.494, 22.887], [1.831, 4.246, 21.062], [2.948, 9.492, 21.351], [4.317, 9.495, 22.825], [7.52, 0.615, 18.847], [4.443, 8.329, 15.543], [0.368, 0.742, 22.462], [9.612, 4.246, 20.882], [5.61, 7.743, 22.46], [8.851, 6.377, 15.427], [0.368, 4.243, 22.463], [3.264, 3.067, 14.398], [0.366, 7.741, 22.466], [0.797, 7.873, 17.361], [1.514, 5.989, 22.886], [8.606, 9.481, 19.246], [1.515, 2.496, 22.879], [8.37, 2.471, 19.244], [2.968, 2.488, 19.306], [9.73, 3.942, 18.661], [2.951, 5.994, 21.354], [8.2, 9.494, 21.364], [4.318, 2.495, 22.824], [10.015, 4.887, 14.731], [6.759, 2.494, 22.883], [3.513, 7.362, 17.199], [1.142, 5.145, 15.881], [8.202, 2.494, 21.362], [9.61, 7.606, 18.773], [2.95, 2.495, 21.349], [7.409, 0.929, 16.938], [0.299, 5.779, 18.649], [9.613, 7.741, 20.881], [3.112, 5.791, 19.277], [2.076, 6.028, 17.612], [5.223, 0.954, 16.83], [4.36, 7.742, 20.872], [8.636, 8.652, 11.426], [8.102, 3.895, 14.2], [0.035, 2.891, 15.174], [6.761, 4.723, 14.159], [8.47, 2.254, 15.618], [0.895, 10.308, 16.996], [10.225, 8.827, 15.337], [7.016, 7.681, 12.227], [5.47, 2.32, 18.26], [1.005, 8.984, 16.25], [5.658, 3.918, 13.4], [6.316, 4.895, 15.604]]}, "structure_after_r2SCAN": {"cell_angstrom": [10.5, 10.5, 28.0], "elements": "O O O O Si Si O Si Si Si Si O O Si O O O O Si O O O Si O O O Si Si O Si Si Si Si O O O O Si O O O Si O Si O O O O Si O O O O O O Si Si O Si O O O O O Si O O O O Si O O Hf O O O O O O O O O O O O O O Hf O Hf O Hf O O Hf O O O O O Hf Hf O Hf O O O O O Hf O Hf Hf Hf O Hf O Hf O Hf O O O O O O Hf Hf Hf O Hf O O O Hf Hf Hf O O O O Hf Hf O O O O P Yb O O Yb O P O O", "tags": "111001101011111101001001001001000101011101111011100000110100111010100101112111121122211222112212121121212222222112221212121211122212112121121112111111111111", "positions_angstrom": [[1.382, 3.182, 10.48], [10.543, 6.094, 13.386], [1.306, 4.045, 12.928], [1.158, 9.436, 7.19], [10.282, 9.322, 7.996], [7.188, 9.909, 14.22], [7.118, 1.605, 11.663], [3.871, 9.848, 6.504], [0.978, 2.703, 11.994], [7.702, 5.45, 6.456], [3.921, 0.189, 9.427], [4.287, 7.282, 10.929], [1.145, 5.752, 10.881], [8.99, 7.827, 15.57], [0.805, 2.441, 18.029], [9.858, 2.462, 12.111], [6.388, 6.367, 6.256], [0.521, 9.793, 11.934], [8.786, 3.986, 8.849], [4.925, 8.612, 6.334], [10.23, 4.642, 9.022], [4.45, 1.598, 8.826], [5.206, 7.167, 7.017], [6.512, 9.77, 12.689], [5.641, 7.363, 8.582], [8.546, 9.056, 5.416], [3.654, 7.7, 12.386], [4.771, 2.083, 7.312], [7.656, 3.997, 5.721], [1.16, 4.623, 9.717], [1.164, 9.407, 5.578], [3.706, 4.853, 7.912], [9.131, 0.048, 5.819], [4.701, 5.059, 9.218], [3.899, 6.18, 6.977], [8.305, 3.272, 10.202], [9.299, 10.493, 7.449], [8.612, 1.975, 11.136], [4.851, 1.369, 12.81], [4.799, 7.699, 13.559], [9.624, 7.906, 7.536], [9.766, 9.622, 10.91], [3.003, 9.214, 12.386], [4.906, 2.483, 14.009], [5.155, 10.41, 10.538], [0.422, 7.996, 5.17], [2.571, 0.201, 10.305], [6.64, 6.248, 10.725], [5.319, 6.436, 9.884], [3.931, 3.467, 7.081], [6.352, 2.299, 7.18], [4.395, 0.877, 6.269], [0.125, 0.099, 5.113], [2.744, 9.601, 5.319], [6.061, 9.819, 18.707], [2.011, 10.381, 11.795], [9.46, 7.758, 5.9], [2.598, 6.546, 12.851], [7.792, 2.586, 6.527], [8.871, 6.288, 5.68], [8.2, 0.61, 14.267], [9.148, 0.593, 10.513], [5.903, 9.815, 15.206], [8.246, 1.367, 5.537], [5.893, 0.568, 11.841], [8.867, 2.793, 7.738], [1.842, 1.4, 12.445], [2.251, 5.004, 8.611], [7.91, 5.144, 8.061], [1.294, 5.68, 12.475], [3.472, 9.816, 8.092], [10.527, 9.213, 9.549], [2.161, 2.99, 15.96], [8.626, 7.805, 17.169], [1.735, 9.305, 22.908], [4.294, 9.589, 16.995], [2.369, 8.556, 15.436], [3.182, 1.424, 16.847], [6.018, 5.112, 18.365], [6.977, 5.807, 22.911], [3.048, 9.491, 19.246], [7.19, 5.824, 13.427], [2.049, 7.555, 21.091], [9.792, 9.31, 22.858], [9.789, 5.814, 22.866], [5.733, 1.97, 15.292], [8.929, 4.068, 16.99], [5.83, 0.557, 22.48], [4.58, 4.064, 20.898], [8.422, 5.81, 21.389], [6.099, 7.316, 16.548], [4.593, 8.44, 18.633], [4.579, 0.557, 20.893], [7.305, 4.059, 21.095], [7.332, 5.82, 17.177], [7.304, 0.558, 21.095], [3.316, 4.136, 17.21], [4.535, 5.817, 22.856], [8.508, 5.932, 19.093], [7.976, 8.457, 14.45], [5.833, 4.059, 22.483], [2.165, 0.886, 18.452], [7.303, 7.559, 21.098], [4.608, 3.815, 18.783], [2.052, 0.557, 21.091], [9.832, 0.559, 20.905], [9.791, 2.308, 22.86], [6.978, 9.309, 22.911], [2.05, 4.061, 21.086], [3.167, 9.306, 21.375], [4.536, 9.31, 22.848], [7.713, 0.429, 18.878], [4.607, 8.175, 15.587], [0.587, 0.557, 22.486], [9.831, 4.061, 20.906], [5.829, 7.558, 22.484], [8.986, 6.216, 15.448], [0.588, 4.058, 22.487], [3.427, 2.938, 14.456], [0.585, 7.556, 22.489], [0.969, 7.705, 17.419], [1.734, 5.804, 22.909], [8.797, 9.293, 19.276], [1.734, 2.311, 22.902], [8.586, 2.287, 19.275], [3.172, 2.31, 19.34], [9.916, 3.771, 18.689], [3.17, 5.808, 21.378], [8.42, 9.309, 21.387], [4.537, 2.309, 22.847], [10.197, 4.735, 14.81], [6.978, 2.308, 22.907], [3.69, 7.201, 17.25], [1.327, 4.982, 15.935], [8.422, 2.308, 21.386], [9.788, 7.413, 18.805], [3.169, 2.31, 21.373], [7.604, 0.777, 16.972], [0.488, 5.596, 18.675], [9.832, 7.556, 20.905], [3.302, 5.606, 19.312], [2.266, 5.85, 17.659], [5.425, 0.78, 16.859], [4.579, 7.557, 20.895], [8.712, 8.576, 11.444], [8.286, 3.749, 14.224], [0.223, 2.738, 15.209], [6.944, 4.566, 14.174], [8.653, 2.09, 15.625], [1.088, 10.14, 17.052], [10.39, 8.672, 15.406], [7.12, 7.536, 12.23], [5.645, 2.145, 18.283], [1.175, 8.815, 16.31], [5.834, 3.748, 13.446], [6.515, 4.755, 15.62]]}, "run_times": ["melt and quench of 2 cells with the learned potential PET-MAD, 64 runs (156 atoms): 1,892 to 5,159 s each on 4 vCPUs (AMD EPYC, Intel Xeon).", "r²SCAN relaxation in VASP, 128 runs (156 atoms): 728 to 9,802 s each on 16 vCPUs (AMD EPYC, Intel Xeon).", "HSE06 single point in VASP, 4 runs (156 atoms): 1,035 to 1,265 s each on 16 vCPUs (AMD EPYC, Intel Xeon)."]}